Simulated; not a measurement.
{"formula": "La2MgIr2", "space_group": "Immm", "property": "Mössbauer parameters", "of": {"nucleus": "193Ir"}, "method": {"name": "r²SCAN", "program": "dft", "known_error": "These runs use's own PAW data, which differ from the ground state's."}, "notes": ["Spin–orbit coupling is left out, which can move the gradients at and beside Ir. In our tests it moved some heavy elements' by next to nothing, and Bi's in Bi₂Se₃ by over half."], "caution": "The crystal's structure or ground state is in some doubt; see the notes after the results.", "values": {"sites": {"Ir": {"isomer_shift_mm_per_s": 1.72, "quadrupole_splitting_mm_per_s": -4.66, "Vzz_1e21_V_per_m2": -27.6, "asymmetry": 0.78, "Vzz_axis": "along b (towards a neighbouring Ir)"}}}, "structure": {"cell": {"a": 4.357, "b": 6.084, "c": 8.691}, "sites": [["La", "4i", 0, 0, 0.3019], ["Mg", "2b", 0, 0.5, 0.5], ["Ir", "4g", 0, 0.2638, 0]], "relaxed_in": "r²SCAN", "starting_structure": "a calculated one from the Alexandria database"}, "ground_state": {"method": "r²SCAN", "program": "dft", "energy_above_hull_meV_per_atom": 39, "magnetic_order": "none"}, "notes_on_the_results": {"notes": ["The parameters are for atoms at rest. Velocities are for the γ ray of 73 keV. The splitting has the sign of eQVzz, for the ground level's tabulated quadrupole moment Q of +751 mb (Stone, IAEA, INDC(NDS)-0833, 2021).", "By Löwdin's projections in the DFT code, Ir's d orbitals hold 8.24 electrons, and dxy + dx²−y² − (dxz + dyz)/2 − dz² is +0.11, with z along the axis of Vzz. These counts move charge from anions to cations, so they compare only between sites with like neighbours, and to about 0.03 electron. A positive imbalance makes Vzz more positive, but uneven p orbitals, which aren't counted, often outweigh it.", "The isomer shift is against Ir metal, from the density at the nucleus by a straight line that is fitted to the measured shifts of 7 sites. So few sites make the known error itself unsure, and five of them are complex ions, which we calculated in salts of our own choice.", "The remaining notes are on the crystal's structure and ground state.", "Another structure of this formula, one from Alexandria in space group C2/c, lies 10 meV per atom below the crystal."]}, "run_times": {"this_property": ["r²SCAN single point with electric field gradients (5 atoms, 3,600 k-points): 2.4 min on 4 vCPUs (Intel Xeon).", "r²SCAN single point with electric field gradients on a coarser k-mesh as a check (5 atoms, 1,728 k-points): 44 s on 4 vCPUs (Intel Xeon).", "r²SCAN single point (5 atoms, 768 k-points): 46 s on 4 vCPUs (Intel Xeon).", "Together these used 15 vCPU-minutes."]}}